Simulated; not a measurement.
{"formula": "Fe3Al2Si3O12", "space_group": "Cc", "property": "piezoelectric response", "method": {"name": "r²SCAN+U (U = 2.5 eV on Fe), from the Berry phases and stresses of strained cells, the Born charges and the vibrations at Γ, at 0 K, with those charges from Berry phases, and with the electronic permittivity in HSE06, in its magnetic order", "program": "dft", "known_error": "In our tests of r²SCAN on three crystals like wurtzite, d₃₃ was 2 to 20% from the measured one, and a soft crystal's coefficients, or those whose electrons' and atoms' parts largely cancel, can be much further off; none of those tests was on a magnet."}, "notes": ["Perturbation theory here doesn't take r²SCAN with spin, so the electronic permittivity, on which k² and g rest in part, is HSE06's. In our tests HSE06's electronic permittivity was 5% below the measured one in MnO, and 7 to 25% below PBEsol+U's in four oxides.", "The coefficients are the independent ones of one domain, in Voigt's notation, with x along a and y in the plane of a and b. e is for a held strain, and d for a free crystal. Both change sign in the inverted crystal.", "The remaining notes are on the crystal's structure and ground state.", "The measured crystal that matches it was made under high pressure, and may be only metastable at normal pressure.", "In our tests on oxides, the gap in r²SCAN with a U missed measured ones by 0.5 eV on average, and was about as often too wide as too narrow.", "r²SCAN+U can choose the wrong magnetic order, or give one to a crystal that really has none.", "With a U, an order of the d orbitals can distort a crystal far more than it really does."], "caution": "Some of these results are doubtful; see the notes after them.", "structure": {"cell": {"a": 16.314, "b": 11.537, "c": 11.535, "beta": 134.99}, "sites": [["Fe", "4a", 0, 0.0018, 0], ["Fe", "4a", 0.0002, 0.4979, 0.2502], ["Fe", "4a", 0.123, 0.2524, 0.2493], ["Fe", "4a", 0.2464, 0.375, 0.6198], ["Fe", "4a", 0.2509, 0.1249, 0.125], ["Fe", "4a", 0.3731, 0.2479, 0.9995], ["Al", "4a", 0.2479, 0.0009, 0.373], ["Al", "4a", 0.2488, 0.4985, 0.8726], ["Al", "4a", 0.4965, 0.2512, 0.8723], ["Al", "4a", 0.499, 0.2497, 0.3744], ["Si", "4a", 0.123, 0.2495, 0.7472], ["Si", "4a", 0.2474, 0.125, 0.6235], ["Si", "4a", 0.2483, 0.375, 0.1239], ["Si", "4a", 0.373, 0.2504, 0.4973], ["Si", "4a", 0.4971, 0.0003, 0.9971], ["Si", "4a", 0.4969, 0.4997, 0.2469], ["O", "4a", 0.0324, 0.1994, 0.5598], ["O", "4a", 0.0327, 0.2982, 0.7548], ["O", "4a", 0.0447, 0.4024, 0.453], ["O", "4a", 0.0464, 0.0972, 0.8874], ["O", "4a", 0.0947, 0.0486, 0.2544], ["O", "4a", 0.0952, 0.4531, 0.1863], ["O", "4a", 0.1502, 0.2163, 0.4777], ["O", "4a", 0.1505, 0.2855, 0.076], ["O", "4a", 0.1983, 0.0338, 0.6712], ["O", "4a", 0.2003, 0.4657, 0.9779], ["O", "4a", 0.2125, 0.3471, 0.7864], ["O", "4a", 0.2144, 0.1526, 0.8874], ["O", "4a", 0.2813, 0.3477, 0.4532], ["O", "4a", 0.2829, 0.1527, 0.3581], ["O", "4a", 0.296, 0.0347, 0.5741], ["O", "4a", 0.2984, 0.4656, 0.2707], ["O", "4a", 0.3449, 0.2151, 0.7704], ["O", "4a", 0.3453, 0.2831, 0.173], ["O", "4a", 0.4001, 0.0489, 0.9914], ["O", "4a", 0.4002, 0.4488, 0.0601], ["O", "4a", 0.4467, 0.4026, 0.7862], ["O", "4a", 0.4489, 0.0975, 0.3583], ["O", "4a", 0.4637, 0.2025, 0.686], ["O", "4a", 0.4643, 0.2995, 0.4918]], "relaxed_in": "r²SCAN+U (U = 2.5 eV on Fe)", "starting_structure": "a measured one from the Crystallography Open Database"}, "values": {"largest_longitudinal_e_C_per_m2": 0.26, "largest_longitudinal_d_pC_per_N": 1.0, "largest_shear_d_pC_per_N": 1.2, "size_of_hydrostatic_d_pC_per_N": 0.6, "largest_longitudinal_g_mV_m_per_N": 8.7, "largest_thickness_coupling_k2_percent": 0.2, "largest_shear_thickness_coupling_k2_percent": 0.1, "largest_clamped_film_e31f_C_per_m2": 0.11, "largest_harvesting_figure_GPa": 0.1, "e_C_per_m2": {"e11": 0.12, "e12": -0.01, "e13": 0.1, "e15": 0.12, "e24": 0.0, "e26": 0.02, "e31": 0.03, "e32": 0.08, "e33": 0.09, "e35": 0.07}, "d_pC_per_N": {"d11": 0.4, "d12": -0.3, "d13": 0.3, "d15": 1.2, "d24": 0.0, "d26": 0.2, "d31": -0.1, "d32": 0.2, "d33": 0.3, "d35": 0.8}, "elastic_constants_GPa": {"C11": 307, "C12": 114, "C13": 118, "C22": 312, "C23": 114, "C33": 308, "C44": 94.8, "C55": 99.0, "C66": 95.0, "C15": -0.4, "C25": 0.0, "C35": -0.3, "C46": 0.2}}, "ground_state": {"method": "r²SCAN+U", "program": "dft", "energy_above_hull_meV_per_atom": 0, "magnetic_order": "ferrimagnetic", "kind_of_order_is_decided_in_this_method": false}, "notes_on_the_results": {"notes": ["Those differ slightly, which adds to the error of any difference between the runs, and can by itself fail a check.", "The longitudinal e is largest in size along (x, y, z) = (0.75, 0.00, 0.67), at +0.26 C/m². Of that, 0.00 comes from the electrons with the atoms held, and +0.26 from the atoms' shifts.", "A plate's most nearly longitudinal thickness vibration has a coupling k² of up to 0.2%, with the plate's normal along (x, y, z) = (0.75, 0.00, 0.66). Along it, the static permittivity with the cell held is 13.0, and the stiffness against stretching is 311 GPa. A shear thickness vibration's k² is up to 0.1%, with the normal along (x, y, z) = (1.00, 0.00, 0.09). Its motion is along (x, y, z) = (−0.09, 0.00, 1.00), with an e of 0.12 C/m² in size and a stiffness at zero field of 98.8 GPa. The static permittivity along that normal is 13.0.", "In a film that its substrate holds in the plane, the transverse coefficient e₃₁,f, which is the charge on its faces for a stretch in the plane, is up to 0.11 C/m² in size, with the film's normal along (x, y, z) = (0.69, 0.00, 0.72). With that normal, e₃₁,f is −0.11 C/m² for a stretch along (x, y, z) = (0.72, 0.00, −0.69), against −0.04 for one across that. Of the −0.11, −0.01 comes from the electrons with the atoms held, and −0.10 from the atoms' shifts. The harvesting figure e₃₁,f²/ε is up to 0.10 GPa, with the normal along (x, y, z) = (0.69, 0.00, 0.72), where the film's relative permittivity is 13.1.", "In size, the largest longitudinal d is 1.0 pC/N, along (x, y, z) = (0.75, 0.00, 0.66). The largest voltage coefficient g of a plate with electrodes on its faces, which is d over the free crystal's permittivity, both along its normal, is 8.7 mV m/N, along (x, y, z) = (0.75, 0.00, 0.66). The largest shear coefficient of any cut is 1.2 pC/N in size, with the field along (x, y, z) = (0.99, 0.00, 0.10), and the shear in a plane that contains the field. The hydrostatic coefficient, which is the polarisation that an equal pressure on all sides gives, is 0.6 pC/N in size.", "For comparison, the crystal was relaxed again and calculated wholly in PBEsol, with a U of 3.5 eV on Fe. Its volume there is the same. Its gap on the k-mesh is then 3.04 eV. That gives a largest longitudinal e of 0.25 C/m² and d of 1.1 pC/N. That relaxation, and any run in PBEsol with phonons or Berry phases, count in this record's times, but not in its values.", "The remaining notes are on the crystal's structure and ground state.", "The crystal's structure is within 0.1 Å of space group Ia-3d.", "The crystal's relaxation began in space group Ia-3d with 80 atoms in the primitive cell, and didn't keep that symmetry.", "The magnetic order is undecided, since the lowest states are too close to rank with confidence. Its opposed Fe moments are equal, as in an antiferromagnet, and it counts as ferrimagnetic only because no symmetry relates their sites."]}, "run_times": {"this_property": ["r²SCAN+U finite-difference Γ-point phonons with their ground state (80 atoms, 16 k-points, spin-polarised): 44 min on one H100 GPU.", "r²SCAN+U single point with Berry-phase polarisation, 143 runs (80 atoms, 3×3×3 k-mesh, spin-polarised): 9.0 to 39 min each on 16 vCPUs, summing to 38 h.", "r²SCAN+U single point with Berry-phase polarisation, 98 runs (80 atoms, 3×3×3 k-mesh, spin-polarised): 82 to 92 s each on one H100 GPU, summing to 2.3 h.", "HSE06 single point (80 atoms, 4 k-points, spin-polarised): 28 min on 16 vCPUs (AMD EPYC).", "HSE06 DFPT permittivity and Born charges with their ground state (80 atoms, 4 k-points, spin-polarised): 2.8 h on 32 vCPUs (Intel Xeon).", "r²SCAN+U single point with Berry-phase polarisation, 9 runs (80 atoms, 3×3×3 k-mesh, spin-polarised): 77 s to 2.4 min each on 16 vCPUs (AMD EPYC), summing to 16 min.", "PBEsol+U single point, 2 runs (80 atoms, 16 k-points, spin-polarised): 91 s to 2.3 min each on 4 vCPUs.", "PBEsol+U search for the lowest filling of the orbitals (80 atoms, 4 k-points, spin-polarised, light settings): 3.9 min on 4 vCPUs (AMD EPYC 9R45).", "PBEsol+U relaxation (80 atoms, 16 k-points, spin-polarised, 7 steps): 4.5 min on 4 vCPUs (AMD EPYC).", "PBEsol+U relaxation (80 atoms, 60 k-points, spin-polarised, 2 steps): 3.1 min on 16 vCPUs (AMD EPYC).", "PBEsol+U single point with band energies (80 atoms, 60 k-points, bands at 57 k-points, spin-polarised): 9 s on one H100 GPU.", "PBEsol+U single point with band energies (80 atoms, 60 k-points, bands at 70 k-points, spin-polarised): 5.6 min on 16 vCPUs (AMD EPYC).", "PBEsol+U DFPT Γ-point phonons, permittivity and Born charges with their ground state (80 atoms, 16 k-points, 16-point k-mesh for the field's response in a reduced basis, spin-polarised): 2.0 h on one H100 GPU.", "PBEsol+U single point with Berry-phase polarisation, 9 runs (80 atoms, 3×3×3 k-mesh, spin-polarised): 55 s to 2.5 min each on 16 vCPUs (AMD EPYC), summing to 14 min.", "Together these used 719 vCPU-hours and 5.0 h of an H100."]}}